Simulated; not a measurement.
{"molecule": "Hf(NH2)(NMe2)2", "what": "The cross section and rate for the ionisation of amidobis(dimethylamido)hafnium by electrons, with its polarisability, in the gas", "formula": "C4H14HfN3", "ligands": {"NH2": "amido", "NMe2": "dimethylamido"}, "about": "Each species is calculated as one molecule in vacuum, in its lowest form found. Molecules are chosen to fill series, and some have never been made.", "series": ["The ions of M(NH2)(NMe2)2, in the gas", "The ions of Hf(NMe2)2X, in the gas", "The ions of Hf(NH2)X2, in the gas", "The ions of Hf(NH2)ₙ(NMe2)2, in the gas", "The ions of Hf(NH2)₃₋ₙ(NMe2)ₙ, in the gas", "The ions of Hf(NH2)(NMe2)ₙ, in the gas"], "method": {"structure": "The lowest form found of the neutral, a doublet, from starts that the learned potential OrbMol-v2 proposed. It was relaxed in ωB97X-D3(BJ), in PySCF.", "cross_section": "The binary-encounter-Bethe (BEB) model of Kim and Rudd (Phys. Rev. A 50, 3954), a formula with no fitted constant, on the binding and kinetic energies of Hartree–Fock orbitals from PySCF 2.15.1. Those are in def2-TZVP. The level with the largest share (100%) of the orbital that ωB97X-D3(BJ)'s ion lacks is moved to ωB97M-V's vertical ionisation energy, as is any that lies above that, and the others keep Hartree–Fock's energies, which are often too deep. The rates depend strongly on those levels, so they're rougher than the peak. It's the total over all the ions that a collision gives, but leaves out excitation followed by autoionisation. Orbitals of like energies are listed together. Atoms beyond Ne have that basis uncontracted, and SBKJC core potentials, after Huo and Kim (Chem. Phys. Lett. 319, 576). Ionisation from those cores is left out.", "on_G₀W₀'s_levels": "The same sum, on ωB97X-D3(BJ)'s orbitals in that basis, with their binding energies from PySCF's G₀W₀ (density-fitted, by analytic continuation), and with no level moved. Each estimates a band of the photoelectron spectrum, without spin–orbit coupling, though beyond about 20 eV a real band often breaks up into satellites. Levels that DFT puts deeper than 40 eV only keep DFT's energies, and are marked so. A level's make-up is Löwdin's, in the free atoms' orbitals. Each spin has levels of its own, which only roughly stand for the ion's multiplets.", "dipole_and_polarisability": "ωB97M-V without its VV10 term, in PySCF, with all electrons in x2c-TZVPPall and diffuse functions. The polarisability is the electronic part alone, from the dipole in small static fields."}, "checks_against_measurements": ["On 1 measured peak cross section of a transition metal's compound, BEB on Hartree–Fock's levels is off by 0.30 Å² (2.0%), but that is too few to judge. BEB on G₀W₀'s levels is off by 9.7%.", "The rates, and the cross sections away from the peak, aren't checked.", "On 23 measured first photoelectron bands of transition metals' compounds (mostly closed shells), G₀W₀ is off by a mean of 0.25 eV (2.6%) and at most 0.7 eV, which passes the limit of 5% that was set beforehand. Their deeper levels aren't checked.", "On 16 measured polarisabilities (of hydrides, halides, three metallocenes and OsO4), ωB97M-V is off by a mean of 0.31 Å³ (3.6%), which passes the limit of 6% that was set beforehand, as do its trends. It had no case like this one, so this counts as unchecked."], "vertical_ionisation_energy_eV": {"ωB97M-V": 5.56, "PBE0-D3(BJ)": 5.59, "r²SCAN-D4": 5.66, "B2GP-PLYP-D3(BJ)": 5.51}, "Hartree–Fock_orbitals_[binding_eV,kinetic_eV,electrons]": [[6.4, 22.2, 1, "moved to the ionisation energy"], [8.9, 37.8, 1], [9.2, 38.9, 2], [9.5, 39.3, 1], [10.3, 36.1, 1], [10.6, 38.2, 1], [12.1, 43.0, 2], [12.4, 41.7, 2], [13.8, 35.6, 4], [14.2, 37.6, 2], [14.6, 27.3, 4], [16.2, 34.0, 4], [16.6, 25.9, 4], [16.7, 31.3, 3], [17.0, 32.6, 1], [17.3, 27.9, 2], [22.3, 39.8, 4], [25.7, 36.6, 4], [29.3, 50.0, 2], [31.7, 47.0, 4], [42.6, 44.4, 1], [43.9, 42.6, 5], [80.1, 33.0, 2], [306.1, 436.0, 8], [422.2, 601.9, 6]], "BEB_cross_section_Å²": {"8 eV": 0.816, "10 eV": 1.57, "12 eV": 2.73, "15 eV": 4.85, "20 eV": 9.49, "30 eV": 16.3, "50 eV": 21.9, "70 eV": 23.1, "100 eV": 22.4, "200 eV": 17.8, "500 eV": 10.4, "1000 eV": 6.31}, "its_peak": {"eV": 73, "Å²": 23.1}, "BEB_rate_coefficient_for_Maxwellian_electrons_m³_per_s": {"kT = 2 eV": {"value": 2.2e-15, "with_the_methods'_highest_and_lowest_ionisation_energies": [2.1e-15, 2.3e-15]}, "kT = 3 eV": {"value": 9.5e-15, "with_the_methods'_highest_and_lowest_ionisation_energies": [9.2e-15, 9.7e-15]}, "kT = 5 eV": {"value": 4.2e-14, "with_the_methods'_highest_and_lowest_ionisation_energies": [4.1e-14, 4.2e-14]}, "kT = 10 eV": {"value": 1.8e-13, "with_the_methods'_highest_and_lowest_ionisation_energies": [1.7e-13, 1.8e-13]}}, "on_G₀W₀'s_levels": {"G₀W₀_levels_[binding_eV,kinetic_eV,electrons,make-up]": [[5.6, 22.4, 1, "62% Hf 5d, 35% Hf 6s"], [8.2, 40.0, 2, "74% N 2p"], [8.5, 39.2, 2, "62% N 2p"], [9.4, 38.1, 2, "86% N 2p"], [11.0, 44.7, 2, "46% N 2p"], [11.2, 43.3, 2, "48% N 2p"], [12.7, 41.3, 2, "56% N 2p"], [12.9, 34.7, 2, "53% C 2p, 33% H 1s"], [13.2, 34.5, 2, "42% C 2p, 30% H 1s"], [13.8, 28.0, 4, "59% C 2p, 38% H 1s"], [15.0, 35.3, 4, "46% C 2p, 30% N 2p"], [15.3, 26.2, 4, "52% C 2p, 26% H 1s"], [15.4, 31.1, 2, "43% C 2p, 25% N 2p"], [15.8, 33.1, 2, "53% N 2p, 32% H 1s"], [15.9, 27.9, 2, "46% C 2p, 23% H 1s"], [19.8, 40.8, 4, "32% H 1s, 22% C 2p"], [22.8, 37.8, 4, "48% C 2s, 32% H 1s"], [25.3, 50.7, 2, "60% N 2s, 30% H 1s"], [27.0, 47.6, 4, "41% N 2s, 27% C 2s"], [39.0, 43.0, 4, "98% Hf 5p"], [39.4, 42.6, 2, "96% Hf 5p"], [71.8, 33.5, 2, "97% Hf 5s", "DFT's"], [280.1, 435.5, 8, "99% C 1s", "DFT's"], [391.2, 601.4, 6, "100% N 1s", "DFT's"]], "BEB_cross_section_Å²": {"8 eV": 0.812, "10 eV": 2.03, "12 eV": 3.56, "15 eV": 6.31, "20 eV": 11.9, "30 eV": 19.5, "50 eV": 25.4, "70 eV": 26.4, "100 eV": 25.4, "200 eV": 19.9, "500 eV": 11.6, "1000 eV": 7.0}, "its_peak": {"eV": 70, "Å²": 26.4}, "BEB_rate_coefficient_for_Maxwellian_electrons_m³_per_s": {"kT = 2 eV": 2.6e-15, "kT = 3 eV": 1.2e-14, "kT = 5 eV": 5.2e-14, "kT = 10 eV": 2.1e-13}, "agreement": "Its first level, at 5.56 eV, is within 1% of ωB97M-V's vertical ionisation energy. Its peak is 15% above that on Hartree–Fock's levels, and its rate at kT = 3 eV is 24% above theirs."}, "in_ωB97M-V": {"dipole_moment_D": 0.08, "mean_polarisability_Å³": 20.2}, "atoms_in_ωB97X-D3(BJ)_Å": "Hf 0.000 0.000 0.000; N 0.205 0.468 1.989; H 0.602 1.319 2.366; H -0.072 -0.110 2.772; C 0.596 1.269 -2.835; N 0.632 1.343 -1.391; C 1.213 2.579 -0.903; H 0.151 0.316 -3.166; H -0.009 2.086 -3.275; H 1.610 1.331 -3.278; H 1.223 2.596 0.202; H 0.641 3.468 -1.236; H 2.261 2.707 -1.238; C -1.073 -2.363 -1.809; N -0.827 -1.789 -0.505; C -1.245 -2.654 0.582; H -0.742 -1.677 -2.606; H -2.149 -2.567 -1.974; H -0.529 -3.317 -1.949; H -2.331 -2.872 0.547; H -1.043 -2.179 1.559; H -0.707 -3.622 0.574", "run_times": ["ωB97X-D3(BJ) relaxations of a neutral species, with its vibrations, and its single points in four functionals and with spin–orbit coupling, and its ions at that structure, its Hartree–Fock orbitals and its dipole in small fields, in PySCF (22 atoms): 2,292 s on 8 vCPUs (AMD EPYC).", "ωB97X-D3(BJ) single points of a neutral and its cation, with the neutral's Hartree–Fock orbitals and G0W0 levels, in PySCF (22 atoms): 313 s on 8 vCPUs (AMD EPYC)."]}